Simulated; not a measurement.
{"formula": "Nd2CoGe2", "space_group": "C2/m", "property": "orbital make-up of the electronic states", "method": {"name": "r²SCAN, with Löwdin's projections of the states", "program": "our DFT code", "known_error": "In our tests on 61 crystals, our DFT code and VASP agreed within 0.05 eV on a centre and 1 point on a share nine times in ten, but another choice of orbitals often changes a share by 10 to 60% of itself, and typically moves a centre by 0.1 eV, or by 0.3 for an early metal's d and 0.7 for a metal's p."}, "notes": ["Our DFT code projects the states on free atoms' orbitals, made orthogonal by Löwdin's method, and our own script averages over energy, so counts and shares are approximate.", "A shell's centre is the mean energy of the middle 80% of its filled states, over all its element's atoms, and its marks are the means around their 10% and 90% points. Its count includes its share of the bonds, so a formally empty shell has one too.", "Energies are from the Fermi level, and states are counted down to −12 eV, or −17 for Nd 5d, Ge 4s and Ge 4p. A shell may have gaps between its marks, so its centre is a mean and needn't be a level. Weight in a distant band can pull a mark far out, and the centre too.", "Densities of states are of both spins, and are converged to about 5%, except beside narrow peaks and in dips. Those at the Fermi level are averaged over about 0.1 eV, so beside a steep edge they take in its tail.", "The rest of the states lies in shells that aren't named, such as most elements' outer s, or in no orbital, as between the atoms. Most metals' empty p shells aren't projected on, so their neighbours' counts and shares take in part of that weight.", "The d shell of Nd is wide enough to take in part of the neighbours' states, so its weight in the filled states and at the Fermi level can be too high.", "The remaining notes are on the crystal's structure and ground state.", "Nd is calculated as trivalent, with its 4f electrons held in the core, so their moment and levels are left out. Its PAW file is pslibrary's, regenerated with an added f projector that was set by agreement with VASP.", "r²SCAN puts the magnetic metals Cr, Fe and Co too low in energy beside many of their compounds, so one that has been made can seem unstable, most of all where that element is among its competing phases.", "r²SCAN can give a metal moments that are too large, or that the real one lacks, and can choose the wrong order."], "caution": "The crystal's structure or ground state is in some doubt; see the notes after the results.", "values": {"filled_shells": {"Nd 5d": {"electrons_per_atom": 2.2, "centre_eV": -2.04, "lower_mark_eV": -6.8, "upper_mark_eV": -0.3}, "Co 3d": {"electrons_per_atom": 7.8, "centre_eV": -2.22, "lower_mark_eV": -3.6, "upper_mark_eV": -0.7}, "Ge 4s": {"electrons_per_atom": 1.4, "centre_eV": -8.58, "lower_mark_eV": -9.6, "upper_mark_eV": -5.7}, "Ge 4p": {"electrons_per_atom": 3.0, "centre_eV": -2.47, "lower_mark_eV": -4.4, "upper_mark_eV": -0.9}}, "states_at_the_fermi_level_per_eV_per_atom": 0.49, "mean_states_per_eV_per_atom_in_ranges_from_the_fermi_level": {"−1.5 to 0 eV": 0.81, "−0.3 to 0 eV": 0.59, "0 to 0.3 eV": 0.46, "0 to 1.5 eV": 0.62}, "shares_at_the_fermi_level_percent": {"Nd 5d": 42, "Co 3d": 34, "Ge 4p": 16, "Ge 4s": 1, "the rest": 6}, "states_at_the_fermi_level_per_eV_per_atom_of_its_element": {"Nd 5d": 0.52, "Co 3d": 0.82, "Ge 4s": 0.016, "Ge 4p": 0.2}}, "structure": {"cell": {"a": 11.125, "b": 4.289, "c": 10.535, "beta": 119.36}, "sites": [["Nd", "4i", -0.0045, 0, 0.1673], ["Nd", "4i", 0.1858, 0, 0.5997], ["Co", "4i", 0.2816, 0, 0.1256], ["Ge", "4i", 0.3355, 0, 0.9267], ["Ge", "4i", 0.4967, 0, 0.6304]], "relaxed_in": "r²SCAN", "starting_structure": "a calculated one from the Open Quantum Materials Database"}, "ground_state": {"method": "r²SCAN", "program": "our DFT code", "energy_above_hull_meV_per_atom": 52, "magnetic_order_without_4f_moments": "antiferromagnetic"}, "notes_on_the_results": {"notes": ["Within 1.5 eV of the Fermi level the density of states, per eV and atom and averaged over about 0.1 eV, is highest (1.15) at −1.45 eV. Within 1.5 eV of the Fermi level it is lowest (0.45) at +0.10 eV.", "The remaining notes are on the crystal's structure and ground state.", "In its magnetic order, a distortion shifts atoms by up to 0.04 Å, which is averaged out in the structure that is given."]}, "run_times": {"this_property": ["Our DFT code, r²SCAN single point with density of states (40 atoms, 4×4×4 k-mesh, 392-point k-mesh for the density of states, spin-polarised): 12 min on 16 vCPUs (AMD EPYC)."]}}